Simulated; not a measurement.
{"formula": "Fe2Ni3Ir5", "space_group": "C2/m", "property": "orbital make-up of the electronic states", "method": {"name": "r²SCAN, with Löwdin's projections of the states", "program": "our DFT code", "known_error": "In our tests on 61 crystals, our DFT code and VASP agreed within 0.05 eV on a centre and 1 point on a share nine times in ten, but another choice of orbitals often changes a share by 10 to 60% of itself, and typically moves a centre by 0.1 eV, or by 0.3 for an early metal's d and 0.7 for a metal's p."}, "notes": ["Our DFT code projects the states on free atoms' orbitals, made orthogonal by Löwdin's method, and our own script averages over energy, so counts and shares are approximate.", "A shell's centre is the mean energy of the middle 80% of its filled states, over all its element's atoms, and its marks are the means around their 10% and 90% points. Its count includes its share of the bonds, so a formally empty shell has one too.", "Energies are from the Fermi level, and states are counted down to −12 eV. A shell may have gaps between its marks, so its centre is a mean and needn't be a level. Weight in a distant band can pull a mark far out, and the centre too.", "Densities of states are of both spins, and are converged to about 5%, except beside narrow peaks and in dips. Those at the Fermi level are averaged over about 0.1 eV, so beside a steep edge they take in its tail.", "The rest of the states lies in shells that aren't named, such as most elements' outer s, or in no orbital, as between the atoms. Most metals' empty p shells aren't projected on, so their neighbours' counts and shares take in part of that weight.", "These states are calculated without spin–orbit coupling, which would split Ir 5d.", "The remaining notes are on the crystal's structure and ground state.", "r²SCAN puts the magnetic metals Cr, Fe and Co too low in energy beside many of their compounds, so one that has been made can seem unstable, most of all where that element is among its competing phases.", "r²SCAN can give a metal moments that are too large, or that the real one lacks, and can choose the wrong order."], "structure": {"cell": {"a": 8.304, "b": 3.651, "c": 8.437, "beta": 90.76}, "sites": [["Fe", "4i", 0.1945, 0, 0.3968], ["Ni", "2a", 0, 0, 0], ["Ni", "4i", 0.1058, 0, 0.696], ["Ir", "2d", 0, 0.5, 0.5], ["Ir", "4i", 0.299, 0, 0.105], ["Ir", "4i", 0.4045, 0, 0.7981]], "relaxed_in": "r²SCAN", "starting_structure": "a calculated one from the Alexandria database"}, "values": {"filled_shells": {"Fe 3d": {"electrons_per_atom": 6.5, "centre_eV": -3.61, "lower_mark_eV": -5.7, "upper_mark_eV": -1.1}, "Ni 3d": {"electrons_per_atom": 8.8, "centre_eV": -2.09, "lower_mark_eV": -4.4, "upper_mark_eV": -0.7}, "Ir 5d": {"electrons_per_atom": 8.0, "centre_eV": -3.79, "lower_mark_eV": -6.3, "upper_mark_eV": -0.9}}, "states_at_the_fermi_level_per_eV_per_atom": 0.74, "mean_states_per_eV_per_atom_in_ranges_from_the_fermi_level": {"−1.5 to 0 eV": 1.27, "−0.3 to 0 eV": 0.82, "0 to 0.3 eV": 0.69, "0 to 1.5 eV": 0.97}, "shares_at_the_fermi_level_percent": {"Ir 5d": 50, "Ni 3d": 28, "Fe 3d": 13, "the rest": 9}, "states_at_the_fermi_level_per_eV_per_atom_of_its_element": {"Fe 3d": 0.47, "Ni 3d": 0.7, "Ir 5d": 0.75}}, "ground_state": {"method": "r²SCAN", "program": "our DFT code", "energy_above_hull_meV_per_atom": 31, "magnetic_order": "antiferromagnetic"}, "notes_on_the_results": {"notes": ["Within 1.5 eV of the Fermi level the density of states, per eV and atom and averaged over about 0.1 eV, is highest (1.74) at −1.35 eV. Within 1.5 eV of the Fermi level it is lowest (0.67) at +0.15 eV."]}, "run_times": {"this_property": ["Our DFT code, r²SCAN single point with density of states (20 atoms, 500 k-points, 2,916-point k-mesh for the density of states, spin-polarised): 12 min on 16 vCPUs (AMD EPYC)."]}}